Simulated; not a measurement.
{"formula": "Zr4C2O", "space_group": "C2/m", "property": "optical response and colour of a metal", "method": {"name": "r²SCAN", "program": "dft", "known_error": "In our tests on 21 metals, its reflectance near 633 nm missed the measured one by 4 percentage points in the median, but by 19 to 28 in copper, TiN and AuAl₂, and in an earlier test by 38 in VN."}, "notes": ["The spectrum is that of independent particles, without local fields or spin–orbit coupling. The free electrons' damping isn't calculated, but taken as 0.1 eV. The transitions between bands are smeared by 0.1 eV, and their lifetimes, which would smooth peaks and dips, are left out.", "A reflectance is a flat surface's at normal incidence, and the colour is that of its mirror reflection in daylight. They and ε are means over polarisations. The film is free-standing and has that mean ε, and the sunlight is AM1.5G. The sphere is far smaller than the wavelength, and a value for a range is a mean over photon energy.", "The lowest plasmon is taken as the first energy at which ε₁ rises through zero with an ε₂ under 2, or under 5 if that zero is sharp. The strongest peak of energy loss can lie far higher. Over 8 eV ε₁ often grazes zero, so the plasmon can be many eV wide, and another zero could have counted. Its energy hasn't been tested against measurement."], "values": {"unscreened_plasma_energy_of_free_electrons_eV": 3.18, "least_unscreened_plasma_energy_over_polarisations_eV": 2.45, "polarisation_of_plasmon_and_onset": "in the direction in which the crystal conducts best", "lowest_plasmon_eV": 15.77, "interband_onset_eV": null, "reflectance_percent": {"450 nm": 39, "550 nm": 43, "633 nm": 49, "650 nm": 50}, "permittivity_at_633_nm": {"ε1": 1.9, "ε2": 17}, "interband_ε2": {"0.5 eV": 24, "0.75 eV": 26, "1 eV": 20, "1.25 eV": 18, "1.5 eV": 21, "2 eV": 16, "3 eV": 11, "5 eV": 9.9}, "colour_CIELAB": {"L*": 72, "a*": 4, "b*": 6, "C*": 7}, "sunlight_absorbed_by_an_opaque_piece_percent": 52, "daylight_through_a_10_nm_film_percent": 34, "width_of_hyperbolic_range_eV": 0.0, "absorption_of_a_small_sphere_in_water_um2_per_um3": {"400 to 700 nm": 16, "700 to 1350 nm": 5.6}, "mean_interband_ε2_from_800_to_2500_nm": 22}, "structure": {"cell": {"a": 12.268, "b": 3.278, "c": 5.685, "beta": 117.12}, "sites": [["Zr", "4i", 0.1313, 0, 0.8072], ["Zr", "4i", 0.3676, 0, 0.7054], ["C", "4i", 0.2575, 0, 0.2585], ["O", "2a", 0, 0, 0]], "relaxed_in": "r²SCAN", "starting_structure": "a calculated one from the Alexandria database"}, "ground_state": {"method": "r²SCAN", "program": "dft", "energy_above_hull_meV_per_atom": 55, "magnetic_order": "none"}, "notes_on_the_results": {"notes": ["The free electrons' plasma energy is 3.18 eV (3.6 at 10° from c, 3.4 along b and 2.4 nearly perpendicular to the bc plane). The plasmon is given for light polarised in the direction in which the crystal conducts best. That polarisation's ε₁ first rises through zero at 0.94 eV, but with an ε₂ of 21 that is too damped to count as a plasmon. The lowest zero that is sharp, or has little loss, is the plasmon at 15.77 eV.", "Up to 8 eV, the mean ε₂ of the transitions between bands has local peaks of 27 at 0.7 eV and 21 at 1.5 eV. For light polarised in the direction in which the crystal conducts best, the ε₂ of the transitions between bands is already over 1 at 0.3 eV, the lowest energy that is looked at, so no onset is given. A clear window, in which it stays under 1 just above the plasmon, is looked for only where the plasmon lies under 5 eV.", "At 633 nm, by axis, ε is −0.61 + 16i at 6° from a, 2.7 + 16i along b and 3.7 + 18i nearly perpendicular to the ab plane. Depending on the polarisation, the reflectance runs from 47 to 51%, a contrast of 4 points.", "The absorption of a small sphere of it in water has no strong, clear peak between 0.5 and 5 eV, but rises to 46 μm² per μm³ by 5 eV. The sphere's plasmon needs ε₁ near −3.5 and a small ε₂.", "From 4.61 eV to 6.87 eV, ε₁ is negative for one polarisation and positive for another, and that is the widest of several such stretches. But to count as hyperbolic it has to be larger in size than ε₂ in both, and no such range is 0.05 eV wide. Within that stretch it comes nearest at 5.75 eV, where ε is −1.3 + 7.9i at 4° from c and 1.6 + 9.1i nearly perpendicular to the bc plane."]}, "run_times": {"this_property": ["r²SCAN single point with independent-particle optics (7 atoms, 648 k-points, 52 empty bands): 35 min on 4 vCPUs (AMD EPYC)."]}}